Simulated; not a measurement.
{"formula": "C16H16BFeP", "space_group": "P-1", "property": "refractive index and optical absorption", "method": {"name": "r²SCAN+rVV10 by independent particles, moved to HSE06's gap, without excitons, local fields, phonons or spin–orbit coupling", "program": "dft"}, "notes": ["The onsets rest on HSE06's gap, which is too narrow in such crystals, and leave out excitons, which lower a real edge and so take back much of that error, or reverse it. In our two tests, that gap lay 0.3 and 0.4 eV above the measured edge of absorption.", "Coordinates of k are in the reciprocal axes of the conventional cell.", "The remaining notes are on the crystal's structure and ground state.", "In a crystal of molecules, the gap in r²SCAN+rVV10 was typically 35 to 45% narrower than by G₀W₀ in our tests."], "caution": "Some of these results are doubtful; see the notes after them.", "structure": {"cell": {"a": 7.289, "b": 8.89, "c": 11.731, "alpha": 73.05, "beta": 83.58, "gamma": 67.27}, "sites": [["Fe", "2i", 0.1051, 0.2173, 0.1634], ["B", "2i", 0.2642, 0.723, 0.1636], ["C", "2i", 0.0597, 0.1454, 0.3392], ["C", "2i", 0.0612, 0.0227, 0.2803], ["C", "2i", 0.097, 0.6974, 0.7107], ["C", "2i", 0.0993, 0.8901, 0.8061], ["C", "2i", 0.1944, 0.7195, 0.8002], ["C", "2i", 0.2023, 0.3154, 0.9957], ["C", "2i", 0.1988, 0.2944, 0.576], ["C", "2i", 0.24, 0.1398, 0.0201], ["C", "2i", 0.2597, 0.3553, 0.461], ["C", "2i", 0.2977, 0.3387, 0.0854], ["C", "2i", 0.3344, 0.2204, 0.6695], ["C", "2i", 0.3602, 0.0502, 0.1268], ["C", "2i", 0.3945, 0.1772, 0.1664], ["C", "2i", 0.4066, 0.7362, 0.4685], ["C", "2i", 0.4566, 0.3403, 0.4388], ["C", "2i", 0.4674, 0.7955, 0.3527], ["P", "2i", 0.2944, 0.8823, 0.2311], ["H", "2i", 0.046, 0.3039, 0.5937], ["H", "2i", 0.1143, 0.4144, 0.9226], ["H", "2i", 0.1375, 0.5817, 0.6843], ["H", "2i", 0.1336, 0.9426, 0.8693], ["H", "2i", 0.1648, 0.1221, 0.4063], ["H", "2i", 0.1612, 0.8034, 0.0757], ["H", "2i", 0.155, 0.4143, 0.3876], ["H", "2i", 0.1794, 0.0831, 0.972], ["H", "2i", 0.1846, 0.644, 0.2405], ["H", "2i", 0.2525, 0.7496, 0.4861], ["H", "2i", 0.296, 0.4581, 0.0918], ["H", "2i", 0.2865, 0.1743, 0.7593], ["H", "2i", 0.3189, 0.6236, 0.8542], ["H", "2i", 0.4316, 0.6378, 0.1404], ["H", "2i", 0.4738, 0.1536, 0.2462], ["H", "2i", 0.498, 0.6104, 0.6509]], "relaxed_in": "r²SCAN+rVV10", "starting_structure": "a measured one from the Crystallography Open Database"}, "values": {"refractive_index_at_long_wavelengths": 1.81, "electronic_permittivity": 3.26, "refractive_index_at_589_nm": 1.84, "refractive_index_at_589_nm_by_polarisation": {"at 14° from b": 1.73, "at 43° from c": 1.86, "at 37° from a": 1.93}, "birefringence_at_long_wavelengths": 0.171, "birefringence_at_589_nm": 0.197, "abbe_number": 31, "onset_of_direct_absorption_at_1_per_μm_eV": 4.38, "onset_above_band_gap_eV": 0.03, "onset_of_direct_absorption_at_10_per_μm_eV": 5.92, "direct_absorption_at_589_nm_per_μm": 0, "efficiency_of_an_ideal_solar_cell_0.5_μm_thick_by_direct_absorption_percent": 0.0}, "ground_state": {"method": "r²SCAN+rVV10", "program": "dft", "energy_above_hull_meV_per_atom": 235, "magnetic_order": "none"}, "notes_on_the_results": {"notes": ["The shift to HSE06's gap, of 1.35 eV, is probably set by d or f levels. It would then be false for the other transitions, and this spectrum far from the real one.", "Every transition is moved up by 1.35 eV, which makes the least direct gap 4.38 eV, as in HSE06. The band gap in HSE06 is 4.35 eV, and without phonons nothing is absorbed between the two.", "The transition across r²SCAN+rVV10's least direct gap, at the zone-boundary point k = (0, 0.5, 0.5), is forbidden or nearly so: its Kane energy 2|p|²/m is under 0.01 eV. The first transition at that point whose mean Kane energy is 1 eV or more lies 1.67 eV higher.", "Some polarisation reaches 1 per μm at 4.38 eV, and each has done so by 5.43 eV. But they don't all reach it at once until 5.85 eV.", "Up to 11 eV, the mean ε₂, smoothed by 0.1 eV, has peaks of 0.60 at 4.6 eV, 6.4 at 6.7 eV and 3.8 at 9.2 eV.", "If this gap lies between the filled and the empty d levels of Fe, HSE06 may overstate it, since in pyrite it sets such levels over 1 eV farther apart than GW does (Zhang and Jiang, 2021, Front. Chem. 9, 747972). The onsets would then be too high, and the index too low."], "on_the_method": {"known_error": "In our test on pyrite, in which so large a shift was set by d levels, this method put the edge of absorption over 1 eV too high."}}, "run_times": {"this_property": ["HSE06 single point with band energies (70 atoms, 18 k-points, bands at 8 k-points): 57 s on 32 vCPUs (Intel Xeon).", "r²SCAN+rVV10 single point with independent-particle optics (70 atoms, 36 k-points, 279 bands, k·p interpolation between the k-points): 99 s on 16 vCPUs (Intel Xeon).", "r²SCAN+rVV10 single point with independent-particle optics (70 atoms, 36 k-points, 1 k-point for the optics, 107 empty bands): 75 s on 16 vCPUs (Intel Xeon).", "Together these used 77 vCPU-minutes."]}}